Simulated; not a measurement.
{"property": "binding energies and charge levels of a defect pair", "host": "β-Ga₂O₃", "formula": "Ga2O3", "space_group": "C2/m", "defect": "Ge on a site of Ga next to N on a site of O", "symbol": "Ge_Ga–N_O", "method": "The defects' values and the gaps are calculated by DFT, and not measured. The main ones are the hybrid HSE06's, with PBE0's and r²SCAN's beside them where those were obtained. The program is the DFT code, a plane-wave PAW code, at 420 eV, with one mean-value k-point in each supercell. In every functional the cell is held at r²SCAN's lattice, and the host's sites and the distances between them are r²SCAN's. At each charge r²SCAN relaxed many starts in the small cell (sites, bonds made or broken, spins and random moves), and the best of those in the main cell. HSE06 then relaxed the best few at the charges that might be stable, with further starts where a carrier might settle on one atom. PBE0, whose gap is wider, relaxed HSE06's lowest states again. Charged cells have Kumagai and Oba's correction (Phys. Rev. B 89, 195205), by our own code, with the static permittivity. Band edges are the perfect crystal's in the same functional, a hybrid's from a coarse mesh plus r²SCAN's change to a fine one, and they aren't shifted to the measured gap. As a check of the size, r²SCAN's lowest structures were relaxed again in the large cell. There is no spin–orbit coupling, dispersion term or vibrational energy. Each run's spin is collinear and fixed. Open shells with no net spin were tried only on dangling bonds in a covalent crystal, or where some moments had turned over by themselves. Holes on separate anions were mostly tried only with parallel spins, so their net spin is undecided.", "known_error": "Against 60 measured levels of pairs, most of them in Si and none a deep one in an oxide, this method's HSE06 missed by 0.09 eV on average and by at most 0.42, so close levels or spins may be in the wrong order, and 14 of the 60 came out metastable or at or beyond a band's edge. Against 18 measured binding energies HSE06 missed by 0.21 eV on average and by at most 0.74, nearly always binding too strongly. Other functionals' values weren't checked against measurements. Levels in wide-gap oxides and nitrides are probably less sure, since they move with the share of exact exchange. The large cell moved about 95% of r²SCAN's levels and bindings by 0.09 eV or less, though it tends to move a layered host's further. Searching 61 defects again, with three times the random moves, found a lower state in HSE06 for 5 of them, by 0.2 to 0.5 eV, and at 7 of 183 stable charges.", "definitions": "The two parts are nearest neighbours of their kinds of site, and an interstitial lies beside its partner or on an atom beside it. A binding energy is the separate parts' energy less the pair's, so it's positive where they attract. At a fixed charge the parts share it in the cheapest way that their counted states allow, which may leave a hole (h⁺) or an electron (e⁻) to the crystal. At a given Fermi level each has its own stable charge, and electrons come and go at that level. A neutral defect is the lowest of its neutral state and its charged ones with their carriers given to the crystal, at the band's edge or self-trapped. Each charge has the lowest sites, shape and spin that were found for it, so a level may join states on unlike sites. Levels are thermodynamic. Stable charges, structures and unlabelled values are HSE06's. A level at or just beyond an edge is of a localised state, and may lie inside the real gap, above all where HSE06's is too narrow. Another functional's values are for the same charges, from its own valence band, and may lie outside its own gap. They're left out where no such state was obtained in it, or its lowest isn't counted. A state isn't counted if a carrier has over 30% of its weight spread on the far half of the atoms, so shallow, hydrogen-like levels are missing, and such a donor or acceptor shows as charged across the gap. Nor is one in which the host breaks down at an extreme charge, by joining its anions with more holes than the parts bring or by further atoms leaving their sites, though most that have a milder charge's shape do count, as do most pairs with v_O at +2. Such states weren't searched in full. A state's energy is its cell's less the perfect cell's, with its electrons exchanged at the valence band's top and no reservoir for its atoms. Its nearest atoms are in Å from its middle. An atom's moment is the spin in its share of the cell, which can be a neighbour's dangling bond's. A small v is a vacancy.", "notes_with_values_in_HSE06_unless_they_name_another_method": ["Some of these results are doubtful; see the notes after them."], "band_gap_eV": {"HSE06": 4.18, "PBE0": 4.9, "r2SCAN": 3.03}, "binding_energies": {"at_fixed_charge": [{"reaction": "Ge_Ga(+1) + N_O(+4) → Ge_Ga–N_O(+5)", "binding_eV": {"HSE06": -1.72, "PBE0": -1.73, "r2SCAN": -1.71, "r2SCAN_in_the_large_cell": -1.69}}, {"reaction": "Ge_Ga(+1) + N_O(+2) → Ge_Ga–N_O(+3)", "binding_eV": {"HSE06": -0.89, "PBE0": -0.89, "r2SCAN": -0.89, "r2SCAN_in_the_large_cell": -0.89}}, {"reaction": "Ge_Ga(+1) + N_O(+1) → Ge_Ga–N_O(+2)", "binding_eV": {"HSE06": -0.42, "PBE0": -0.43, "r2SCAN": -0.42, "r2SCAN_in_the_large_cell": -0.42}}, {"reaction": "Ge_Ga(+1) + N_O(0) → Ge_Ga–N_O(+1)", "binding_eV": {"HSE06": 0.12, "PBE0": 0.12, "r2SCAN": 0.14, "r2SCAN_in_the_large_cell": 0.15}}, {"reaction": "Ge_Ga(+1) + N_O(-1) → Ge_Ga–N_O(0)", "binding_eV": {"HSE06": 0.84, "PBE0": 0.83, "r2SCAN": 0.84, "r2SCAN_in_the_large_cell": 0.84}}], "by_fermi_level_in_HSE06": [{"fermi_level": "the host's own trapped hole's", "reaction": "Ge_Ga(+1) + N_O(+4) → Ge_Ga–N_O(+5)", "binding_eV": {"HSE06": -1.72}}, {"fermi_level": "mid-gap", "reaction": "Ge_Ga(+1) + N_O(0) + e⁻ → Ge_Ga–N_O(0)", "binding_eV": {"HSE06": 0.45}}, {"fermi_level": "the conduction band's bottom", "reaction": "Ge_Ga(+1) + N_O(-1) → Ge_Ga–N_O(0)", "binding_eV": {"HSE06": 0.84}}], "between_neutral_defects_in_HSE06": {"binding_eV": {"HSE06": 2.54}, "with_their_carriers_in_the_crystal": ["Ge_Ga(+1)"]}, "further_apart_in_r2SCAN": {"charge": 0, "about": "Some pairings beyond nearest neighbours, on the nearest pair's kinds of site, each relaxed once at its spin, with no search. A negative energy means that it's bound more strongly.", "pairings": [{"sites_apart_Å": 3.4, "energy_above_the_nearest_pair_eV": {"r2SCAN": 0.46}}, {"sites_apart_Å": 3.57, "energy_above_the_nearest_pair_eV": {"r2SCAN": 0.49}}, {"sites_apart_Å": 4.23, "energy_above_the_nearest_pair_eV": {"r2SCAN": 0.44}}, {"sites_apart_Å": 4.34, "energy_above_the_nearest_pair_eV": {"r2SCAN": 0.41}}, {"sites_apart_Å": 4.41, "energy_above_the_nearest_pair_eV": {"r2SCAN": 0.5}}, {"sites_apart_Å": 4.41, "energy_above_the_nearest_pair_eV": {"r2SCAN": 0.52}}]}}, "stable_charges_in_HSE06": [5, 3, 2, 1, 0], "charge_transition_levels": [{"transition": "(+5/+3)", "above_valence_band_eV": {"HSE06": 0.55, "PBE0": 0.94, "r2SCAN": -0.41, "r2SCAN_in_the_large_cell": -0.4}, "below_conduction_band_in_HSE06_eV": 3.63}, {"transition": "(+3/+2)", "above_valence_band_eV": {"HSE06": 0.76, "PBE0": 1.15, "r2SCAN": -0.17, "r2SCAN_in_the_large_cell": -0.16}, "below_conduction_band_in_HSE06_eV": 3.43}, {"transition": "(+2/+1)", "above_valence_band_eV": {"HSE06": 1.06, "PBE0": 1.44, "r2SCAN": -0.01, "r2SCAN_in_the_large_cell": 0.0}, "below_conduction_band_in_HSE06_eV": 3.12}, {"transition": "(+1/0)", "above_valence_band_eV": {"HSE06": 1.76, "PBE0": 2.16, "r2SCAN": 1.02, "r2SCAN_in_the_large_cell": 1.03}, "below_conduction_band_in_HSE06_eV": 2.42}], "levels_of_metastable_charges_between": [{"transition": "(+5/+4)", "above_valence_band_eV": {"HSE06": 0.95, "r2SCAN": -0.12}, "below_conduction_band_in_HSE06_eV": 3.23}, {"transition": "(+4/+3)", "above_valence_band_eV": {"HSE06": 0.15, "r2SCAN": -0.69}, "below_conduction_band_in_HSE06_eV": 4.03}], "parts_alone": {"Ge_Ga": {"stable_charges_in_HSE06": [1], "charge_transition_levels": []}, "N_O": {"stable_charges_in_HSE06": [4, 2, 1, 0, -1], "charge_transition_levels": [{"transition": "(+4/+2)", "above_valence_band_eV": {"HSE06": 0.97, "PBE0": 1.35, "r2SCAN": 0.0, "r2SCAN_in_the_large_cell": 0.0}, "below_conduction_band_in_HSE06_eV": 3.21}, {"transition": "(+2/+1)", "above_valence_band_eV": {"HSE06": 1.22, "PBE0": 1.61, "r2SCAN": 0.31, "r2SCAN_in_the_large_cell": 0.31}, "below_conduction_band_in_HSE06_eV": 2.96}, {"transition": "(+1/0)", "above_valence_band_eV": {"HSE06": 1.61, "PBE0": 1.99, "r2SCAN": 0.55, "r2SCAN_in_the_large_cell": 0.57}, "below_conduction_band_in_HSE06_eV": 2.58}, {"transition": "(0/-1)", "above_valence_band_eV": {"HSE06": 2.48, "PBE0": 2.87, "r2SCAN": 1.72, "r2SCAN_in_the_large_cell": 1.73}, "below_conduction_band_in_HSE06_eV": 1.71}], "levels_of_metastable_charges_between": [{"transition": "(+4/+3)", "above_valence_band_eV": {"HSE06": 1.07, "PBE0": 1.46, "r2SCAN": 0.09, "r2SCAN_in_the_large_cell": 0.08}, "below_conduction_band_in_HSE06_eV": 3.11}, {"transition": "(+3/+2)", "above_valence_band_eV": {"HSE06": 0.87, "PBE0": 1.25, "r2SCAN": -0.08, "r2SCAN_in_the_large_cell": -0.08}, "below_conduction_band_in_HSE06_eV": 3.31}]}}, "states": [{"method": "HSE06", "charge": 5, "stable_for_fermi_levels_eV": [0.0, 0.55], "net_spin_μB": 1, "structure": "One Ge lies between the sites, with 4 O at 1.72 to 1.87 Å. One N lies between the sites, with 2 O at 1.31 to 1.32 Å and 1 Ga at 2.01 Å. A 4-fold site of Ga is empty, 1.11 Å from the Ge and 2.84 Å from the N. A 4-fold site of O is empty, 2.96 Å from the Ge and 2.72 Å from the N. The two empty sites are 1.87 Å apart. Those two atoms are 3.61 Å apart. Of the host's other atoms, these have drawn apart: Ga–O from 1.94 to 2.90 Å, Ga–O from 1.94 to 2.62 Å and O–Ga from 1.83 to 2.91 Å. Its largest moments, in μB, are 0.62 on N, 0.17 on O and 0.14 on O.", "energy_eV": {"HSE06": -332.27}, "of_which_Kumagai_Oba_correction_eV": 3.386, "nearest_atoms": ["Ge 1.70 -0.09 -0.49", "N -1.86 0.28 -0.98", "O -1.73 0.85 0.19", "O -2.00 -1.03 -0.85", "O 0.52 -0.11 -1.74", "O 1.69 -1.57 0.42", "O 1.70 1.38 0.44", "O 3.57 -0.09 -0.54", "Ga -2.64 1.29 -2.54", "Ga -0.74 -1.77 2.93", "Ga -0.77 1.61 2.99", "Ga -3.04 -0.01 1.33", "O -1.03 -0.09 3.82", "Ga -2.67 -1.63 -2.53", "O -3.72 -0.15 -2.76", "O 2.55 1.41 -2.50", "O 2.55 -1.60 -2.52", "O -2.65 -1.61 2.15"], "next_state_found": {"method": "HSE06", "higher_by_eV": {"HSE06": 0.62}, "net_spin_μB": 1, "structure": "One Ge lies between the sites, with 6 O at 1.76 to 2.21 Å and 1 Ga at 2.58 Å. One N lies between the sites, with 2 O at 1.34 to 1.38 Å. A 4-fold site of Ga is empty, 1.30 Å from the Ge and 1.61 Å from the N. A 3-fold site of O is empty, 3.10 Å from the Ge and 1.73 Å from the N. The two empty sites are 1.83 Å apart. Those two atoms are 2.67 Å apart. Of the host's other atoms, these have drawn apart: O–Ga from 2.08 to 2.84 Å and Ga–O from 1.94 to 2.54 Å. Its largest moments, in μB, are 0.67 on N, 0.15 on O and 0.12 on O."}}, {"method": "HSE06", "charge": 4, "stable_for_fermi_levels_eV": null, "net_spin_μB": 0, "structure": "One O lies between the sites, with 1 N at 1.21 Å, 3 Ga at 2.22 to 2.77 Å and 5 O at 2.64 to 2.83 Å. One Ge lies on a 6-fold site of Ga, with 5 O at 1.84 to 1.94 Å and 1 N at 2.18 Å. One N lies 0.87 Å from a 3-fold site of O, with 1 O at 1.21 Å, 1 Ga at 2.09 Å and 1 Ge at 2.18 Å. A 3-fold site of O is empty, 1.17 Å from the O, 3.80 Å from the Ge and 2.29 Å from the N.", "energy_eV": {"HSE06": -331.319}, "of_which_Kumagai_Oba_correction_eV": 2.366}, {"method": "HSE06", "charge": 3, "stable_for_fermi_levels_eV": [0.55, 0.76], "net_spin_μB": 1, "structure": "One O lies between the sites, with 1 N at 1.33 Å and 2 Ga at 1.97 to 2.49 Å. One Ge lies on a 6-fold site of Ga, with 5 O at 1.87 to 1.98 Å and 1 N at 2.04 Å. One N lies 0.79 Å from a 3-fold site of O, with 1 O at 1.33 Å, 1 Ga at 1.98 Å and 1 Ge at 2.04 Å. A 3-fold site of O is empty, 1.09 Å from the O, 3.69 Å from the Ge and 2.35 Å from the N. Its largest moments, in μB, are 0.65 on N and 0.28 on O.", "energy_eV": {"HSE06": -331.164}, "of_which_Kumagai_Oba_correction_eV": 1.344, "nearest_atoms": ["O 0.63 -0.21 -0.40", "Ge -1.38 0.47 1.48", "N -0.59 -0.60 -0.07", "O -3.19 0.34 1.01", "O -1.09 1.91 0.30", "O -1.60 1.80 2.80", "O 0.42 0.41 2.19", "Ga 1.85 0.30 1.05", "Ga -1.54 -1.14 -1.72", "O -1.59 -1.10 2.67", "Ga 1.73 -1.35 -2.33", "Ga 1.75 2.03 -2.38", "O 1.88 0.34 -3.47", "O 1.34 -2.74 -1.06"]}, {"method": "HSE06", "charge": 2, "stable_for_fermi_levels_eV": [0.76, 1.06], "net_spin_μB": 0, "structure": "One Ge lies on a 6-fold site of Ga, with 5 O at 1.86 to 2.00 Å and 1 N at 2.00 Å. One N lies 0.60 Å from a 3-fold site of O, with 1 O at 1.50 Å, 2 Ga at 1.99 Å and 1 Ge at 2.00 Å. Those two atoms are 2.00 Å apart.", "energy_eV": {"HSE06": -330.408}, "of_which_Kumagai_Oba_correction_eV": 0.63, "nearest_atoms": ["Ge 1.00 0.00 -0.09", "N -1.00 0.00 0.09", "O -1.32 0.00 1.55", "O 1.17 1.42 -1.28", "O 1.17 -1.42 -1.28", "O 2.80 0.00 0.44", "Ga -1.96 1.54 -0.72", "O 0.87 -1.49 1.23", "Ga -1.95 -1.54 -0.73", "O 0.87 1.49 1.24"], "next_state_found": {"method": "HSE06", "higher_by_eV": {"HSE06": 0.77}, "net_spin_μB": 0, "structure": "One O lies between the sites, with 1 N at 1.49 Å and 2 Ga at 1.89 to 2.38 Å. One Ge lies on a 6-fold site of Ga, with 5 O at 1.88 to 2.00 Å and 1 N at 1.96 Å. One N lies 0.44 Å from a 3-fold site of O, with 1 O at 1.49 Å, 2 Ga at 1.93 to 2.25 Å and 1 Ge at 1.96 Å. A 3-fold site of O is empty, 1.27 Å from the O, 3.66 Å from the Ge and 2.68 Å from the N."}}, {"method": "HSE06", "charge": 1, "stable_for_fermi_levels_eV": [1.06, 1.76], "net_spin_μB": 1, "structure": "One Ge lies on a 4-fold site of Ga, with 3 O at 1.76 to 1.78 Å and 1 N at 1.83 Å. One N lies on a 3-fold site of O, with 1 Ge at 1.83 Å and 2 Ga at 1.91 to 2.01 Å. Those two atoms are 1.83 Å apart. Its largest moments, in μB, are 0.86 on N.", "energy_eV": {"HSE06": -329.343}, "of_which_Kumagai_Oba_correction_eV": 0.169, "nearest_atoms": ["Ge -0.49 0.75 -0.15", "N 0.49 -0.75 0.15", "O -0.94 0.74 -1.85", "O 0.45 2.22 0.12", "O -1.78 0.75 1.07", "Ga -0.52 -2.35 -0.16", "Ga 2.48 -0.79 0.48", "O -0.05 -0.79 2.75"], "next_state_found": {"method": "HSE06", "higher_by_eV": {"HSE06": 0.12}, "net_spin_μB": 1, "structure": "One Ge lies on a 6-fold site of Ga, with 5 O at 1.88 to 1.99 Å and 1 N at 1.91 Å. One N lies on a 3-fold site of O, with 1 Ge at 1.91 Å and 2 Ga at 1.91 Å. Those two atoms are 1.91 Å apart. Its largest moments, in μB, are 0.87 on N."}}, {"method": "HSE06", "charge": 0, "stable_for_fermi_levels_eV": [1.76, 4.18], "net_spin_μB": 0, "structure": "One Ge lies on a 4-fold site of Ga, with 3 O at 1.78 to 1.79 Å and 1 N at 1.79 Å. One N lies on a 4-fold site of O, with 1 Ge at 1.79 Å and 3 Ga at 1.97 to 2.03 Å. Those two atoms are 1.79 Å apart.", "energy_eV": {"HSE06": -327.581}, "of_which_Kumagai_Oba_correction_eV": 0, "nearest_atoms": ["Ge 0.64 0.00 -0.62", "N -0.64 0.00 0.62", "O 0.27 0.00 -2.36", "O 1.65 1.46 -0.42", "O 1.65 -1.46 -0.42", "Ga -2.49 0.00 -0.07", "Ga -0.79 1.48 1.99", "Ga -0.79 -1.48 2.00", "O -1.17 0.00 3.22", "O -2.72 1.56 1.35", "O -2.72 -1.56 1.35"], "next_state_found": {"method": "HSE06", "higher_by_eV": {"HSE06": 0.15}, "net_spin_μB": 0, "structure": "One Ge lies on a 6-fold site of Ga, with 5 O at 1.89 to 2.04 Å and 1 N at 1.91 Å. One N lies on a 4-fold site of O, with 3 Ga at 1.88 to 2.01 Å and 1 Ge at 1.91 Å. Those two atoms are 1.91 Å apart."}}], "search": {"charges_tried": [-2, -1, 0, 1, 2, 3, 4, 5, 6], "r2SCAN_relaxations_in_the_small_cell": 566, "r2SCAN_relaxations_in_the_main_cell": 57, "HSE06_relaxations": 25}, "host_crystal": {"lattice": "relaxed in r²SCAN", "primitive_cell_Å": ["0.0000 3.0389 0.0000", "-1.3883 0.0000 5.6397", "6.1273 -1.5195 0.0024"], "atoms_Å": ["Ga 0.7000 0.0000 1.6630", "Ga 4.0390 1.5195 3.9792", "Ga 3.9246 0.0000 1.0480", "Ga 0.8144 1.5195 4.5941", "O 1.1667 0.0000 3.4363", "O 3.5723 1.5195 2.2059", "O 2.0360 0.0000 0.3591", "O 2.7030 1.5195 5.2830", "O 5.0319 0.0000 4.2674", "O -0.2929 1.5195 1.3748"], "static_permittivity_in_r2SCAN_xx_yy_zz": [10.2, 10.4, 12.2], "supercells": {"small": {"atoms": 80, "nearest_image_Å": 9.5}, "main": {"atoms": 170, "nearest_image_Å": 12.6, "matrix": [[-2, -2, -1], [-4, 1, 0], [1, -1, -2]], "k_point": [0.23, -0.188, -0.083]}, "large": {"atoms": 340, "nearest_image_Å": 16.3}}}, "notes_on_the_results": {"notes_with_values_in_HSE06_unless_they_name_another_method": ["Ge_Ga–N_O(+5) was, in r²SCAN, 0.39 eV lower with its parts further apart, which isn't counted.", "Ge_Ga–N_O(+5) has a charge correction of 3.4 eV, so its energy is less sure.", "Ge_Ga–N_O(+5) fits a point charge poorly, so its correction may be off by 0.2 eV, by a rough estimate.", "Ge_Ga–N_O(+3) has more of the host's atoms off their sites than at 0, so its further carriers may be held by the rearranged host as much as by the defect.", "Ge_Ga–N_O(+6) has a state in which atoms of the host have joined or left their sites, which isn't counted, whether the host or a guest holds the further holes. It would lie under the less positive charges for a Fermi level below 0.72 eV.", "N_O(+5) has a state in which atoms of the host have joined or left their sites, which isn't counted, whether the host or a guest holds the further holes. It would lie under the less positive charges for a Fermi level below 1.03 eV.", "In HSE06 the host traps a hole by itself, 0.24 eV from the band's edge, so a further one that a defect holds no more than 0.05 eV deeper isn't counted."]}, "run_times": ["search of many r²SCAN relaxations, four at a time, in the small cell, 12 runs (80 atoms): 707 to 2,768 s each on 16 vCPUs (AMD EPYC).", "r²SCAN relaxation, in the main cell, 64 runs: 52 to 336 s each on 8 vCPUs (AMD EPYC).", "HSE06 band edges, in the primitive cell (10 atoms): 16 s on 32 vCPUs (AMD EPYC).", "r²SCAN band edges, in the primitive cell, 2 runs (10 atoms): 4 to 44 s each on 32 vCPUs (AMD EPYC).", "HSE06 relaxation, in the main cell, 26 runs: 7 to 28 s each on one H100.", "r²SCAN relaxation, in the large cell: 58 s on 32 vCPUs (AMD EPYC).", "r²SCAN relaxation, in the large cell, 5 runs: 6 to 12 s each on one H100.", "PBE0 relaxation, in the main cell, 6 runs: 6 to 10 s each on one H100.", "PBE0 band edges, in the primitive cell (10 atoms): 13 s on 32 vCPUs (AMD EPYC)."]}